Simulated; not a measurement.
{"formula": "Y", "space_group": "P6_3/mmc", "property": "the elastic constants, and the bulk, shear and Young's moduli", "method": {"name": "small strains, starting from the crystal as relaxed in rev-vdW-DF2", "program": "VASP 6.6.1", "run_in": "rev-vdW-DF2", "as_run": ["These runs relaxed the crystal again, and strained it, with the PAW file Y_sv.", "VASP strained the relaxed crystal, in rev-vdW-DF2."], "in_general": "The cell is strained slightly along each independent direction, its atoms are relaxed, and the elastic constants are read from the stresses, in the ground state's own method and magnetic order. The moduli are Hill's means for a dense polycrystal at 0 K. They say how a perfect crystal gives at first, and nothing of when it yields or breaks. Our DFT code, VASP or ABINIT gives the forces and stresses, and our own scripts fit the constants to them. Outside our DFT code they also relax the atoms, and they correct VASP's stress for its cutoff."}, "notes": ["VASP strained the relaxed crystal, in rev-vdW-DF2."], "structure": {"cell": {"a": 3.619, "c": 5.616}, "sites": [["Y", "2c", "1/3", "2/3", 0.25]], "relaxed_in": "rev-vdW-DF2", "starting_structure": "a measured one from the Crystallography Open Database"}, "values": {"bulk_modulus_in_GPa": 42, "shear_modulus_in_GPa": 26, "Young's_modulus_in_GPa": 65}, "notes_on_the_results": {"notes": ["Elastic constants in GPa (atoms relaxed under strains of about 2%, x along a and y in the plane of a and b): C₁₁ = 75.9, C₁₂ = 24.3, C₁₃ = 23.8, C₃₃ = 84.1, C₄₄ = 25.4.", "A polycrystal, by Hill's mean: bulk modulus 42.2 GPa, shear modulus 26.2 GPa, Young's modulus 65.2 GPa, Poisson's ratio 0.24.", "These runs relaxed the crystal again, and strained it, with the PAW file Y_sv. The structure given here is from a relaxation with Y_sv_GW, and its volume is 0.4% larger than theirs."]}, "run_times": {"this_calculation": ["VASP, rev-vdW-DF2 single point for the elastic constants, 7 runs (light settings): from 15 s (2 atoms, 847 k-points) to 2.1 min (4 atoms, 378 k-points, spin-polarised) on 16 vCPUs (AMD EPYC), summing to 5.6 min.", "VASP, rev-vdW-DF2 relaxation for the elastic constants, 2 runs (2 atoms, 4 steps): 53 s (847 k-points) and 96 s (2,250 k-points) on 16 vCPUs (AMD EPYC).", "The learned potential PET-OMat, finite-difference Hessian to precondition DFT's relaxation for the elastic constants, 5 runs (2 atoms): 1 to 13 s each on 4 vCPUs (AMD EPYC), summing to 40 s.", "VASP, rev-vdW-DF2 relaxation in a fixed cell for the elastic constants, 4 runs (2 atoms, 7,935 k-points): from 97 s (1 step) to 9.0 min (3 steps) on 16 vCPUs, summing to 21 min.", "Together these used 7.7 vCPU-hours."]}}